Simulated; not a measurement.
{"formula": "CaBi6V4O20", "space_group": "P-1", "property": "lattice thermal conductivity", "of": {"temperature_K": 300}, "method": {"name": "harmonic phonons by finite displacements in r²SCAN", "program": "Our DFT code for the forces and phonopy 4.13 for the interpolation, with our own scripts for the force constants and sums", "known_error": "In our tests of r²SCAN, 11 of 136 crystals with a measured structure had an imaginary mode, and in 7 crystals whose lowest mode was at 20i to 73i cm⁻¹, VASP's lay within 9 cm⁻¹ of it."}, "notes": ["Wavevectors q are in the reciprocal axes of the conventional cell.", "The vibrations are calculated without spin–orbit coupling, which can shift them with such heavy atoms.", "The remaining notes are on the crystal's structure and ground state.", "With spin–orbit coupling a gap in r²SCAN is usually too narrow, so it needn't be nearer the real one than the gap without."], "caution": "The crystal's structure or ground state is in some doubt; see the notes after the results.", "values": {"conductivity_W_per_m_K": null}, "structure": {"cell": {"a": 7.069, "b": 7.882, "c": 9.441, "alpha": 106.35, "beta": 94.35, "gamma": 112.91}, "sites": [["Ca", "1a", 0, 0, 0], ["Bi", "2i", 0.1975, 0.7113, 0.6714], ["Bi", "2i", 0.3491, 0.1334, 0.5214], ["Bi", "2i", 0.4205, 0.7896, 0.0699], ["V", "2i", 0.0553, 0.2704, 0.7635], ["V", "2i", 0.3363, 0.3845, 0.2543], ["O", "2i", 0.0611, 0.8052, 0.4214], ["O", "2i", 0.0961, 0.2243, 0.2652], ["O", "2i", 0.1181, 0.8355, 0.1341], ["O", "2i", 0.1653, 0.5232, 0.8351], ["O", "2i", 0.2462, 0.1882, 0.7595], ["O", "2i", 0.3366, 0.9094, 0.8939], ["O", "2i", 0.3449, 0.2925, 0.0697], ["O", "2i", 0.3565, 0.6188, 0.3082], ["O", "2i", 0.4488, 0.9651, 0.6286], ["O", "2i", 0.4675, 0.6226, 0.6332]], "relaxed_in": "r²SCAN", "starting_structure": "a calculated one from the Materials Cloud three-dimensional crystals database, as copied in the data set Massive Atomic Diversity"}, "ground_state": {"method": "r²SCAN", "program": "our DFT code", "energy_above_hull_meV_per_atom": 0, "magnetic_order": "none"}, "notes_on_the_results": {"notes": ["No conductivity was calculated, since the Boltzmann equation needs every phonon to be real.", "There are imaginary modes at 1 of the 8 wavevectors that were calculated. The lowest calculated mode is 20i cm⁻¹ at q = (1/2, 1/2, 1/2). It has 55% of its kinetic energy on Ca, 28% on O and 14% on Bi. Ca moves furthest. So the crystal would probably distort at 0 K, unless zero-point motion prevents it. Heat can make such a structure stable, which harmonic phonons can't show.", "The remaining notes are on the crystal's structure and ground state.", "The ground state's band edges weren't searched for again with spin–orbit coupling, so its gap with that may be too wide.", "Without spin–orbit coupling, a wide gap in r²SCAN of an oxide of Bi is typically within about 10% of the measured edge of absorption."]}, "run_times": {"this_property": ["Our DFT code, r²SCAN single point, 433 runs: from 25 s (31 atoms, 4×4×4 k-mesh) to 3.9 min (62 atoms, 32 k-points) on 16 vCPUs (Intel Xeon), summing to 12 h.", "Our DFT code, r²SCAN DFPT permittivity and Born charges with their ground state (31 atoms, 24 k-points, further k-points of its own for the field's response): 36 s on 16 vCPUs (AMD EPYC).", "phonopy, phonon spectrum and thermal properties from given force constants (31 atoms): 63 s on 4 vCPUs (Intel Xeon).", "phonopy, phonon density of states from given force constants (31 atoms): 17 s on 4 vCPUs (Intel Xeon).", "Together these used 189 vCPU-hours."]}}